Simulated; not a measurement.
{"formula": "CuInHfTe2S", "space_group": "Cmcm", "property": "spin–orbit splittings at the band edges", "method": {"name": "r²SCAN with spin–orbit coupling", "program": "dft", "known_error": "In our tests on 11 semiconductors with no atom heavier than tellurium, r²SCAN's split-off energies were typically 5% under the measured ones (in Carrier and Wei, arXiv:cond-mat/0403409), while its gaps are usually too narrow, and its spin splittings have had only one test against measurement (Sakano et al., arXiv:1205.3005)."}, "notes": ["The bands, and so the gap, were made self-consistent with spin–orbit coupling, with no atom moved.", "The crystal has an inversion, which with time reversal keeps every level twofold, so no band's spins are split.", "The remaining notes are on the crystal's structure and ground state.", "r²SCAN puts Cu's and Ag's filled d levels too high, so such a compound's gap is typically 0.6 to 1.1 eV too narrow, and can close."], "values": {"r²SCAN_gap_without_the_coupling_eV": 0.26, "r²SCAN_gap_with_the_coupling_eV": 0.18, "valence_top_at": "Γ", "conduction_bottom_at": "Γ", "valence_spin_splitting_meV": 0, "valence_spin_splitting_coefficient_α_eV_Å": 0, "conduction_spin_splitting_meV": 0, "conduction_spin_splitting_coefficient_α_eV_Å": 0}, "structure": {"cell": {"a": 3.958, "b": 15.112, "c": 10.024}, "sites": [["Cu", "4c", 0, 0.4738, 0.25], ["In", "4c", 0, 0.7195, 0.25], ["Hf", "4a", 0, 0, 0], ["Te", "8f", 0, 0.3645, 0.0514], ["S", "4c", 0, 0.0541, 0.25]], "relaxed_in": "r²SCAN", "starting_structure": "a calculated one from the Open Quantum Materials Database"}, "ground_state": {"method": "r²SCAN", "program": "dft", "energy_above_hull_meV_per_atom": 118, "magnetic_order": "none"}, "notes_on_the_results": {"notes": ["Without the coupling, the valence edge at Γ has three levels within 298 meV. With it, the second pair of levels there lies 174 meV lower than the first, and the third 337 meV lower. The closest fit to one threefold level has a split-off energy of 159 meV, with the reverse of the coupling's sign in p orbitals. That doesn't count as a value, since the fit misses one of the levels by 16 meV.", "Without the coupling, the conduction edge isn't a threefold level that lies clear of the other bands, so it gets no split-off energy."]}, "run_times": {"this_property": ["r²SCAN+SOC single point with band energies (12 atoms, 81 k-points, with a search for the band edges over many further k-points): 20 s on 16 vCPUs (AMD EPYC)."]}}